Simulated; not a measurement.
{"formula": "Ba4CaCu2Cr4F28", "space_group": "C2", "property": "effective masses", "method": {"name": "r²SCAN+U without spin–orbit coupling or phonons, as the bare bands' conductivity masses, averaged over each edge's carriers at 300 K", "program": "The DFT code and BoltzTraP2 26.3.1"}, "notes": ["A carrier's mass is the harmonic mean over directions.", "The distance to the next band is the least at one k-point, among the states within 0.1 eV of the edge.", "A density-of-states mass is that of one band with both spins which would hold as many carriers.", "The moments are held in their order, which a real crystal may have lost at 300 K. Another order, even of nearly the same energy, can halve or double a heavy mass.", "Values are capped at 50 mₑ. A heavier mass is only rough, and the interpolation's noise can make it far too light.", "These masses can depend strongly on the U, and with the same U two codes differed by a quarter in one of our tests. Real carriers in such a crystal may hop as small polarons, which are left out.", "Coordinates of k are in the reciprocal axes of the conventional cell.", "The remaining notes are on the crystal's structure and ground state.", "r²SCAN+U can choose the wrong magnetic order, or give one to a crystal that really has none."], "caution": "Some of these results are doubtful; see the notes after them.", "values": {"electron_mass_mₑ": "over 50", "electron_masses_by_direction_mₑ": {"along b": "over 50", "along a": "over 50", "along c": "over 50"}, "electron_density_of_states_mass_mₑ": 14, "effective_density_of_conduction_states_at_300_K_per_cm3": 1.3e+21, "conduction_bottom_at": "zone-boundary point k = (0.5, 0.5, −0.5)", "distance_to_the_next_conduction_band_of_its_spin_eV": 0.02, "distance_to_the_conduction_bottom_of_the_other_spin_eV": 2.44, "hole_mass_mₑ": "over 50", "hole_masses_by_direction_mₑ": {"along b": 44, "at 7° from a": "over 50", "at 7° from the normal to the ab plane": "over 50"}, "hole_density_of_states_mass_mₑ": 13, "effective_density_of_valence_states_at_300_K_per_cm3": 1.1e+21, "valence_top_at": "zone-boundary point k = (0, 0, 0.5)", "distance_to_the_next_valence_band_of_its_spin_eV": 0.01, "distance_to_the_valence_top_of_the_other_spin_eV": 0.94}, "structure": {"cell": {"a": 13.845, "b": 5.259, "c": 14.762, "beta": 91.08}, "sites": [["Ba", "4c", 0.1803, 0, 0.3753], ["Ba", "4c", 0.1909, 0.1079, 0.8692], ["Ca", "2a", 0, 0.621, 0], ["Cu", "4c", 0.0039, 0.5471, 0.2522], ["Cr", "4c", 0.1217, 0.0355, 0.6301], ["Cr", "4c", 0.1195, 0.0626, 0.1241], ["F", "4c", -0.0022, 0.0966, 0.4094], ["F", "4c", 0.0097, 0.9823, 0.9087], ["F", "4c", 0.053, 0.4886, 0.8631], ["F", "4c", 0.0648, 0.6007, 0.361], ["F", "4c", 0.0755, 0.8534, 0.733], ["F", "4c", 0.0839, 0.2441, 0.2314], ["F", "4c", 0.1243, 0.3457, 0.0437], ["F", "4c", 0.1452, 0.7566, 0.5648], ["F", "4c", 0.1203, 0.3267, 0.7031], ["F", "4c", 0.1271, 0.7663, 0.1985], ["F", "4c", 0.1595, 0.849, 0.0261], ["F", "4c", 0.1785, 0.2252, 0.5383], ["F", "4c", 0.2494, 0.6173, 0.8428], ["F", "4c", 0.244, 0.9939, 0.6839]], "relaxed_in": "r²SCAN+U (U = 1 eV on Cr)", "starting_structure": "a calculated one from the Materials Project"}, "ground_state": {"method": "r²SCAN+U", "program": "dft", "energy_above_hull_meV_per_atom": 20, "magnetic_order": "ferrimagnetic", "kind_of_order_is_decided_in_this_method": false}, "notes_on_the_results": {"notes": ["Electrons, whose edge lies at the zone-boundary point k = (0.5, 0.5, −0.5): 64 mₑ along b, 310 along a and 4600 along c, with a harmonic mean of 160. Their density-of-states mass, that of one band with both spins which would hold as many carriers as all their valleys do, is 13.9 mₑ. At the edge's own wavevector, the next band of its spin lies 0.05 eV higher. Among the states within 0.1 eV of the edge, that vertical distance falls to about 0.02 eV. The other spin's edge lies about 2.44 eV higher.", "Holes, whose edge lies at the zone-boundary point k = (0, 0, 0.5): 43.5 mₑ along b, 160 at 7° from a and 260 at 7° from the normal to the ab plane, with a harmonic mean of 91. Their density-of-states mass, that of one band with both spins which would hold as many carriers as all their valleys do, is 12.7 mₑ. At the edge's own wavevector, the next band of its spin lies 0.02 eV lower. Among the states within 0.1 eV of the edge, that vertical distance falls to about 0.01 eV. The other spin's edge lies about 0.94 eV lower.", "HSE06 puts the valence top at zone-boundary point k = (0.5, 0.5, −0.5), so the holes' masses may differ from these.", "The gap of these bands, 0.31 eV, is well under HSE06's, 1.38, but HSE06 can overstate the gaps of such compounds, so either may be the nearer.", "The real crystal may be a metal, without these band edges.", "The remaining notes are on the crystal's structure and ground state.", "The crystal's relaxation moved far from the starting structure.", "The magnetic order is undecided, since the lowest states are too close to rank with confidence.", "The crystal has moments on Cu, which has no U, and in our tests on such compounds the gap in r²SCAN+U was typically a third of HSE06's."], "on_the_method": {"known_error": "We have no test on magnets or on bands as narrow as its electrons' and holes', whose masses depend strongly on the functional and the U, and whose real carriers often hop as small polarons."}}, "run_times": {"this_property": ["r²SCAN+U single point with band energies, 7 runs (39 atoms, 80 k-points, spin-polarised): from 71 s (bands at 1 k-point) to 6.4 min (bands at 160 k-points) on 16 vCPUs (AMD EPYC), summing to 26 min.", "BoltzTraP2, band interpolation and Boltzmann transport (39 atoms, 10 bands, 34 irreducible k-points): 4 s on 4 vCPUs (AMD EPYC).", "Together these used 7.0 vCPU-hours."]}}